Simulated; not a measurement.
{"formula": "C10H11N3O2S", "space_group": "Cc", "property": "refractive index and optical absorption", "method": {"name": "r²SCAN+rVV10 by independent particles, moved to HSE06's gap, without excitons, local fields, phonons or spin–orbit coupling", "program": "dft", "known_error": "In our tests on three crystals of molecules or rare-gas atoms the refractive index was 6 to 9% too high, partly because their relaxed cells are denser than the measured ones."}, "notes": ["Local fields, which are strong in a molecule or a molecular ion, would lower the index most along its bonds, and can halve the birefringence, though they hardly changed a carbonate's.", "The onsets rest on HSE06's gap, which is too narrow in such crystals, and leave out excitons, which lower a real edge and so take back much of that error, or reverse it. In our two tests, that gap lay 0.3 and 0.4 eV above the measured edge of absorption.", "Coordinates of k are in the reciprocal axes of the conventional cell.", "The remaining notes are on the crystal's structure and ground state.", "In a crystal of molecules, the gap in r²SCAN+rVV10 was typically 35 to 45% narrower than by G₀W₀ in our tests."], "values": {"refractive_index_at_long_wavelengths": 1.77, "electronic_permittivity": 3.14, "refractive_index_at_589_nm": 1.82, "refractive_index_at_589_nm_by_polarisation": {"at 40° from c": 1.61, "along b": 1.86, "at 33° from a": 1.96}, "birefringence_at_long_wavelengths": 0.299, "birefringence_at_589_nm": 0.344, "abbe_number": 22, "onset_of_direct_absorption_at_1_per_μm_eV": 4.24, "onset_above_band_gap_eV": 0.03, "onset_of_direct_absorption_at_10_per_μm_eV": 4.42, "direct_absorption_at_589_nm_per_μm": 0, "efficiency_of_an_ideal_solar_cell_0.5_μm_thick_by_direct_absorption_percent": 0.0}, "structure": {"cell": {"a": 14.913, "b": 7.372, "c": 9.557, "beta": 97.43}, "sites": [["C", "4a", 0, 0.0065, 0], ["C", "4a", 0.0083, 0.1266, 0.384], ["C", "4a", 0.0382, 0.4675, 0.8196], ["C", "4a", 0.2324, 0.1545, 0.1071], ["C", "4a", 0.2649, 0.0112, 0.0335], ["C", "4a", 0.2713, 0.3249, 0.1005], ["C", "4a", 0.3364, 0.0373, 0.9558], ["C", "4a", 0.3419, 0.3532, 0.0206], ["C", "4a", 0.3762, 0.2077, 0.9481], ["C", "4a", 0.4644, 0.0998, 0.7613], ["H", "4a", 0.0273, 0.0524, 0.6015], ["H", "4a", 0.0389, 0.1277, 0.9827], ["H", "4a", 0.069, 0.4312, 0.6188], ["H", "4a", 0.1289, 0.1426, 0.7824], ["H", "4a", 0.19, 0.3151, 0.8418], ["H", "4a", 0.1779, 0.1352, 0.17], ["H", "4a", 0.2357, 0.1229, 0.5394], ["H", "4a", 0.247, 0.4392, 0.1564], ["H", "4a", 0.3617, 0.0778, 0.4028], ["H", "4a", 0.4022, 0.026, 0.7266], ["H", "4a", 0.4843, 0.1686, 0.6694], ["O", "4a", 0.0577, 0.438, 0.9471], ["O", "4a", 0.07, 0.1149, 0.3107], ["N", "4a", 0.0784, 0.3834, 0.7199], ["N", "4a", 0.1525, 0.2654, 0.7535], ["N", "4a", 0.447, 0.2345, 0.8652], ["S", "4a", 0.3843, 0.4274, 0.5055]], "relaxed_in": "r²SCAN+rVV10", "starting_structure": "a measured one from the Crystallography Open Database"}, "ground_state": {"method": "r²SCAN+rVV10", "program": "dft", "energy_above_hull_meV_per_atom": 223, "magnetic_order": "none"}, "notes_on_the_results": {"notes": ["Every transition is moved up by 0.83 eV, which makes the least direct gap 4.23 eV, as in HSE06. That is also its band gap, to within 0.02 eV.", "The transition across r²SCAN+rVV10's least direct gap, at the zone-boundary point k = (0.5, 0.5, 0), is weak: its Kane energy 2|p|²/m is 0.08 eV, as a mean over polarisations. The first transition at that point whose mean Kane energy is 1 eV or more lies 0.40 eV higher.", "Some polarisation reaches 1 per μm at 4.23 eV, and at 4.39 eV all of them do, a spread of 0.16 eV. The first polarisation lies along b and the last at 46° from c, 90° apart.", "Up to 11 eV, the mean ε₂, smoothed by 0.1 eV, has 6 peaks, of which the lowest in energy and the most prominent are 4.9 at 5.0 eV, 1.8 at 5.9 eV, 2.3 at 6.4 eV and 2.4 at 9.6 eV.", "The remaining notes are on the crystal's structure and ground state.", "Its volume ends 6% smaller than in the measured structure from which it began. The calculation leaves out thermal and zero-point expansion."]}, "run_times": {"this_property": ["HSE06 single point with band energies (54 atoms, 15 k-points, bands at 7 k-points): 42 s on 16 vCPUs (AMD EPYC).", "r²SCAN+rVV10 single point with independent-particle optics (54 atoms, 36 k-points, 212 bands, k·p interpolation between the k-points): 38 s on 16 vCPUs (AMD EPYC).", "r²SCAN+rVV10 single point with independent-particle optics (54 atoms, 36 k-points, 1 k-point for the optics, 75 empty bands): 36 s on 16 vCPUs (AMD EPYC).", "Together these used 31 vCPU-minutes."]}}